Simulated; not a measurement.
{"formula": "CaRuCl6", "space_group": "C2/m", "property": "refractive index and optical absorption", "method": {"name": "r²SCAN+rVV10 by independent particles, moved to HSE06's gap, without excitons, local fields, phonons or spin–orbit coupling", "program": "dft", "known_error": "We have no test on magnets, and in our tests on 54 other crystals with direct gaps over 1.2 eV, it missed the refractive index measured below the gap by 3% on average."}, "notes": ["The onsets share the error of HSE06's gap. In our one test on a magnet of a 4d or 5d metal HSE06's gap was about 2 eV wider than the measured one, and in 44 magnetic insulators of 3d metals it missed by 0.7 eV on average.", "The remaining notes are on the crystal's structure and ground state.", "Without a U, the gap in r²SCAN+rVV10 of a compound with moments on an open d shell can be several times too narrow.", "r²SCAN+rVV10 can choose the wrong magnetic order, or give one to a crystal that really has none."], "caution": "Some of these results are doubtful; see the notes after them.", "structure": {"cell": {"a": 7.763, "b": 9.717, "c": 6.667, "beta": 114.17}, "sites": [["Ca", "2a", 0, 0, 0], ["Ru", "2c", 0, 0, 0.5], ["Cl", "4i", 0.2691, 0, 0.4276], ["Cl", "8j", 0.1333, 0.1704, 0.768]], "relaxed_in": "r²SCAN+rVV10", "starting_structure": "a calculated one from the Alexandria database"}, "values": {"refractive_index_at_long_wavelengths": 1.96, "electronic_permittivity": 3.82, "refractive_index_at_589_nm": 1.97, "refractive_index_at_589_nm_by_polarisation": {"at 38° from b": 1.79, "at 56° from c": 2.04, "at 37° from c": 2.09}, "birefringence_at_long_wavelengths": 0.07, "birefringence_at_589_nm": 0.295, "abbe_number": null, "onset_of_direct_absorption_at_1_per_μm_eV": 1.92, "onset_above_band_gap_eV": 0.02, "onset_of_direct_absorption_at_10_per_μm_eV": 3.22, "direct_absorption_at_589_nm_per_μm": 2.5, "efficiency_of_an_ideal_solar_cell_0.5_μm_thick_by_direct_absorption_percent": 16.8}, "ground_state": {"method": "r²SCAN+rVV10", "program": "dft", "energy_above_hull_meV_per_atom": 75, "magnetic_order": "antiferromagnetic", "kind_of_order_is_decided_in_this_method": false}, "notes_on_the_results": {"notes": ["Every transition is moved up by 1.32 eV, which makes the least direct gap 1.92 eV, as in HSE06. That is also its band gap, to within 0.02 eV.", "The transition across r²SCAN+rVV10's least direct gap is forbidden or nearly so: its Kane energy 2|p|²/m is under 0.01 eV. No transition at that point up to 3.0 eV higher has a mean Kane energy of 1 eV.", "Some polarisation reaches 1 per μm at 1.92 eV, but from 2.29 to 2.45 eV none does, and only at 2.97 eV do they all. The first polarisation lies at 39° from b and the last at 29° from c, 84° apart. In between, the strongest absorption falls back to 0.00 per μm, at 2.38 eV.", "Up to 9 eV, the mean ε₂, smoothed by 0.1 eV, has 5 peaks, of which the lowest in energy and the most prominent are 0.62 at 2.0 eV, 3.4 at 3.5 eV, 4.0 at 5.1 eV and 3.3 at 6.8 eV.", "Light of 589 nm lies above the direct gap, so the index there is the real part of a complex one, which we haven't tested and which can change fast with the wavelength. The mean index doesn't rise from 656 nm to 486, where it is 2.23 and 2.13, so it has no Abbe number.", "Sunlight (AM1.5G) offers 17.0 mA/cm² above the band gap of 1.90 eV, of which a film 500 nm thick on a mirror, with no reflection at its front, absorbs 11.5. With only the radiative loss of a perfect absorber with that gap, a film's efficiency would be 16.8%. That is as uncertain as the absorption near the edge.", "The shift exceeds the gap that it corrects, so the strength of the absorption near the edge is uncertain. Where that absorption is strong, the index is uncertain too, even at long wavelengths. In a magnet one shift for all transitions is crude, and those within an ion's own shell, which colour many such crystals, are missing. Local fields would lower the index and the absorption most for light polarised perpendicular to its chains.", "A weaker band lies below the main absorption, and the onset at 1 per μm may be either's.", "The remaining notes are on the crystal's structure and ground state.", "The magnetic order is undecided, since the lowest states are too close to rank with confidence.", "The ground state leaves out spin–orbit coupling, which is strong on Ru, and can change or remove the moments, and with them the order and any gap."]}, "run_times": {"this_property": ["HSE06 single point with band energies (16 atoms, 18 k-points, bands at 9 k-points, spin-polarised): 36 s on 16 vCPUs (AMD EPYC).", "r²SCAN+rVV10 single point with independent-particle optics (16 atoms, 96 k-points, 170 bands, k·p interpolation between the k-points, spin-polarised): 83 s on 16 vCPUs (Intel Xeon).", "r²SCAN+rVV10 single point with independent-particle optics (16 atoms, 96 k-points, 1 k-point for the optics, 46 empty bands, spin-polarised): 29 s on 16 vCPUs (AMD EPYC).", "Together these used 39 vCPU-minutes."]}}